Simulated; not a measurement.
{"fragment": "Mo(N(CH3)2)2", "formula": "MoC4H12N2", "face": "Mo₃Si(110)", "about": "Part of a network of reactions for the thermal atomic layer deposition of Mo3Si on itself. The slab was cut from the crystal at rev-vdW-DF2's lattice (a = 4.891 Å), and is 6.7 Å thick, with its lowest 44% of atoms held and Si outermost. In rev-vdW-DF2 it had the lowest surface energy of 15 endings of 5 low-index faces that aren't polar, each in its smallest cell, at chemical potentials midway between those of the film's equilibria with its two neighbouring solids. In rev-vdW-DF2's tests of this slab with Cl, CO and an adatom, a finer k-mesh than the energies' moved an energy of adsorption by up to 0.008 eV (0.5%), a wider cell (where the site was the same) by 0.005 eV (0.3%), and more held layers by 0.05 eV (3.1%), where the percentages are of those energies' mean size.", "method": "Plane-wave PAW DFT. rev-vdW-DF2 made the structures and vibrations, from starts that learned potentials proposed, and r²SCAN+rVV10, optB88-vdW and RPBE are single points on those structures. optB88-vdW is close kin to rev-vdW-DF2, so their agreement shows little, and RPBE has no dispersion, so it binds large fragments too weakly. A star marks what is adsorbed. Each fragment is alone in its cell on a clean face, where a film that grows is crowded and rough. Energies are electronic, with no zero-point energy unless they say so. The slab is Mo48Si24, with its lowest 32 atoms held, in a cell of 1.35 nm² by 25 Å, with a dipole correction. Its k-mesh is 2×2 shifted for structures and 3×3 shifted for energies, which are extrapolated from a Gaussian smearing of 0.2 eV. Each energy had a search for lower electronic states. rev-vdW-DF2's also tested for a magnet, and the other methods have spin only where it found one. Free molecules and solids were relaxed in rev-vdW-DF2 too, in cells and meshes of their own, and each method has one cutoff for them and the slab. Atoms count as bonded within 1.22 times the sum of their covalent radii plus 0.1 Å, and hollows of different stacking aren't told apart. Wavenumbers are with the slab held still, so by the reduced mass the stretch of a bond to one of its atoms is too low, by up to about half where that atom is much the lighter.", "search": "The learned potential PET-MAD relaxed 112 starts, which were made by docking it at random sites. It then tried 96 changes to the lowest. Another learned potential relaxed 144 more starts. DFT relaxed 5 of the proposed structures.", "known_errors": ["Against 9 binding energies of H, O and small molecules on Ru, Rh and Ir, derived from measurements, the mean absolute error was 0.33 eV (29% of the mean size) in rev-vdW-DF2, 0.49 (43%) in r²SCAN+rVV10, 0.33 (29%) in optB88-vdW and 0.29 (25%) in RPBE. In rev-vdW-DF2, all of them were too strong. RPBE's error is mostly that of NH₃ and two alkanes, which it binds too weakly or not at all. In rev-vdW-DF2, 7 differences between them of over 0.2 eV (0.61 on average) were 25% off, and 100% had the right sign. So rev-vdW-DF2 missed our pass mark (0.2 eV and 25%, with differences under 50% off and 85% right in sign). Trends between faces are barely tested. No measured case had a halogen, a precursor or a large ligand, or was on Mo or a compound.", "In all 26 whole reactions that were checked against tabulated enthalpies (of metal halides, carbonyls and RuO₄), all four methods put the way from the gaseous precursor to the film too far uphill, by a mean 1.6 to 1.9 eV a molecule (47% to 57% of the mean size). Their spread doesn't show this error, and how it's shared among the steps is unknown.", "A random 75 early fragments were searched again, about three times as hard and from another seed. In rev-vdW-DF2 that found a state over 0.1 eV lower (3% of a mean formation energy) in 6 of them, by at most 0.8 eV. The larger ones among them had had about 50 to 65 starts on PET-MAD, where later ones have 112."], "formation_energy_eV": {"reaction": "Mo(solid) + 4 CH4(g) + 2 NH3(g) → Mo(N(CH3)2)2* + 5 H2(g)", "rev-vdW-DF2": 2.35, "r²SCAN+rVV10": 2.78, "optB88-vdW": 2.22, "RPBE": 4.6, "range": "2.38 eV, 80% of their mean size (0.56 eV without RPBE)", "signs": "agree"}, "in_rev-vdW-DF2": {"bonded": "Mo to 3 Mo and 3 Si; N to 1 Si (×2)", "bonds_to_the_slab_Å": {"Mo1–Mo(s)": [2.32, 2.9, 2.9], "Mo1–Si(s)": [2.62, 2.8, 2.8], "N6–Si(s)": [1.91], "N15–Si(s)": [1.91]}, "own_bonds_Å": {"Mo1–N6": 2.19, "C2–N6": 1.48, "N6–C7": 1.48, "Mo1–N15": 2.19, "C11–N15": 1.48, "N15–C16": 1.48}, "bader_charge_e": -0.74, "bader_charges_e": {"Mo1": 0.62, "C2": 0.28, "N6": -1.33, "C7": 0.3, "C11": 0.28, "N15": -1.33, "C16": 0.3}, "work_function_eV": {"clean": 4.7, "with_it": 3.64}, "d_band_centre_of_the_bonded_atoms_when_clean_eV": -0.36, "largest_move_of_a_slab_atom_Å": 0.17, "poses_and_their_eV_above_it_on_the_structures_mesh": [["Mo to 3 Mo and 3 Si; N to 1 Si (×2)", 0.0], ["Mo to 3 Mo and 3 Si; N to 1 Si", 0.11], ["Mo to 3 Mo and 2 Si; N to 1 Mo", 0.31], ["Mo to 2 Mo and 2 Si; N to 1 Si (×2)", 0.41]], "structure_Å": "Mo1 0.00 0.00 0.96; C2 -2.38 -0.12 2.84; H3 -1.74 -0.15 3.75; H4 -3.39 0.20 3.14; H5 -2.44 -1.12 2.40; N6 -1.81 0.83 1.86; C7 -1.78 2.19 2.45; H8 -1.13 2.20 3.34; H9 -1.39 2.90 1.71; H10 -2.80 2.50 2.75; C11 0.68 -2.28 2.84; H12 1.31 -3.13 3.14; H13 0.44 -1.69 3.75; H14 -0.25 -2.68 2.40; N15 1.39 -1.43 1.86; C16 2.65 -0.95 2.45; H17 2.45 -0.33 3.34; H18 3.20 -0.35 1.71; H19 3.29 -1.80 2.75; Mo(s) -0.58 1.34 -1.55; Mo(s) 1.46 -0.10 -1.55; Mo(s) -1.00 -1.41 -0.59; Si(s) 1.43 2.02 0.09; Si(s) 1.48 -2.23 0.12; Si(s) -2.59 0.65 0.12"}, "run_times": ["a search for a fragment's poses with the learned potential PET-MAD (91 atoms): 709 s on 16 vCPUs (AMD EPYC).", "relaxations with a learned potential, and not DFT (91 atoms): 23 s on one shared H100.", "rev-vdW-DF2 relaxation of a slab, 6 runs (72 to 91 atoms): 31 to 698 s each on 16 vCPUs (AMD EPYC, Intel Xeon).", "rev-vdW-DF2 single point on a slab, with a search for lower electronic states, 3 runs (72 to 91 atoms): 15 to 1,257 s each on 16 vCPUs (AMD EPYC).", "r²SCAN+rVV10 single point on a slab, with a search for lower electronic states, 2 runs (72 to 91 atoms): 108 to 847 s each on 16 vCPUs (AMD EPYC, Intel Xeon).", "optB88-vdW single point on a slab, with a search for lower electronic states, 2 runs (72 to 91 atoms): 43 to 52 s each on 16 vCPUs (AMD EPYC).", "RPBE single point on a slab, with a search for lower electronic states, 2 runs (72 to 91 atoms): 35 to 41 s each on 16 vCPUs (AMD EPYC).", "rev-vdW-DF2 force constants of an adsorbate by finite differences in the DFT code, 4 runs (91 atoms): 289 to 3,148 s each on 16 vCPUs (AMD EPYC, Intel Xeon)."]}